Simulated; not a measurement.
{"formula": "ScAlGe2", "space_group": "I4/mmm", "property": "optical response and colour of a metal", "method": {"name": "r²SCAN", "program": "dft", "known_error": "In our tests on 21 metals, its reflectance near 633 nm missed the measured one by 4 percentage points in the median, but by 19 to 28 in copper, TiN and AuAl₂, and in an earlier test by 38 in VN."}, "notes": ["The spectrum is that of independent particles, without local fields or spin–orbit coupling. The free electrons' damping isn't calculated, but taken as 0.1 eV. The transitions between bands are smeared by 0.1 eV, and their lifetimes, which would smooth peaks and dips, are left out.", "A reflectance is a flat surface's at normal incidence, and the colour is that of its mirror reflection in daylight. They and ε are means over polarisations. The film is free-standing and has that mean ε, and the sunlight is AM1.5G. The sphere is far smaller than the wavelength, and a value for a range is a mean over photon energy. The dip is the lowest clear local minimum from 390 to 750 nm, and its place is only rough.", "The lowest plasmon is taken as the first energy at which ε₁ rises through zero with an ε₂ under 2, or under 5 if that zero is sharp. The strongest peak of energy loss can lie far higher. Over 8 eV ε₁ often grazes zero, so the plasmon can be many eV wide, and another zero could have counted. Its energy hasn't been tested against measurement."], "values": {"unscreened_plasma_energy_of_free_electrons_eV": 4.51, "least_unscreened_plasma_energy_over_polarisations_eV": 3.86, "polarisation_of_plasmon_and_onset": "across c", "lowest_plasmon_eV": 16.63, "interband_onset_eV": null, "reflectance_percent": {"450 nm": 62, "550 nm": 62, "633 nm": 60, "650 nm": 59}, "permittivity_at_633_nm": {"ε1": 2.9, "ε2": 32}, "dip_in_reflectance": {"wavelength_nm": 660, "reflectance_percent": 59}, "interband_ε2": {"0.5 eV": 97, "0.75 eV": 55, "1 eV": 39, "1.25 eV": 37, "1.5 eV": 34, "2 eV": 32, "3 eV": 22, "5 eV": 9.6}, "colour_CIELAB": {"L*": 83, "a*": -2, "b*": -1, "C*": 2}, "sunlight_absorbed_by_an_opaque_piece_percent": 35, "daylight_through_a_10_nm_film_percent": 12, "width_of_hyperbolic_range_eV": 0.0, "absorption_of_a_small_sphere_in_water_um2_per_um3": {"400 to 700 nm": 9.2, "700 to 1350 nm": 3.9}, "mean_interband_ε2_from_800_to_2500_nm": 48}, "structure": {"cell": {"a": 3.915, "c": 18.455}, "sites": [["Sc", "4e", 0, 0, 0.1148], ["Al", "4d", 0, 0.5, 0.25], ["Ge", "4c", 0, 0.5, 0], ["Ge", "4e", 0, 0, 0.3486]], "relaxed_in": "r²SCAN", "starting_structure": "a calculated one from the Alexandria database"}, "ground_state": {"method": "r²SCAN", "program": "dft", "energy_above_hull_meV_per_atom": 95, "magnetic_order": "none"}, "notes_on_the_results": {"notes": ["The free electrons' plasma energy is 4.51 eV (4.8 across c and 3.9 along c). The plasmon is given for light polarised across c, where the crystal conducts best. That polarisation's ε₁ first rises through zero at 1.82 eV, but with an ε₂ of 26 that is too damped to count as a plasmon. The lowest zero that is sharp, or has little loss, is the plasmon at 16.63 eV.", "For light polarised across c, the ε₂ of the transitions between bands is already over 1 at 0.3 eV, the lowest energy that is looked at, so no onset is given. A clear window, in which it stays under 1 just above the plasmon, is looked for only where the plasmon lies under 5 eV.", "At 633 nm, depending on the polarisation, it reflects 57% across c and 64% along c, a contrast of 7 points.", "The absorption of a small sphere of it in water has no strong, clear peak between 0.5 and 5 eV, but rises to 47 μm² per μm³ by 5 eV. The sphere's plasmon needs ε₁ near −3.5 and a small ε₂.", "From 0.80 eV to 1.81 eV, ε₁ is negative for one polarisation and positive for another. But to count as hyperbolic it has to be larger in size than ε₂ in both, and no such range is 0.05 eV wide. Within that stretch it comes nearest at 1.07 eV, where ε is −15 + 38i across c and 16 + 43i along c."]}, "run_times": {"this_property": ["r²SCAN single point with independent-particle optics (8 atoms, 512 k-points, 96 bands, k·p interpolation between the k-points): 55 s on 4 vCPUs (AMD EPYC)."]}}